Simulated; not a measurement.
{"formula": "PtAuZn2", "space_group": "Cmmm", "property": "Mössbauer parameters", "of": {"nucleus": "197Au"}, "method": {"name": "r²SCAN", "program": "dft", "known_error": "Those of linear gold(I) were 11 to 38% too small, and those of square-planar gold(III) up to 1.9 mm/s off, most of all where the measured one is near zero."}, "notes": ["Spin–orbit coupling is left out, which can move the gradients at and beside Pt and Au. In our tests it moved some heavy elements' by next to nothing, and Bi's in Bi₂Se₃ by over half."], "caution": "The crystal's structure or ground state is in some doubt; see the notes after the results.", "structure": {"cell": {"a": 5.618, "b": 7.303, "c": 2.893}, "sites": [["Pt", "2a", 0, 0, 0], ["Au", "2b", 0.5, 0, 0], ["Zn", "4f", 0.25, 0.25, 0.5]], "relaxed_in": "r²SCAN", "starting_structure": "a calculated one from the Alexandria database"}, "values": {"sites": {"Au": {"isomer_shift_mm_per_s": null, "quadrupole_splitting_mm_per_s": -1.93, "Vzz_1e21_V_per_m2": -17.4, "asymmetry": 0.52, "Vzz_axis": "along a (towards a neighbouring Pt)"}}}, "ground_state": {"method": "r²SCAN", "program": "dft", "energy_above_hull_meV_per_atom": 24, "magnetic_order": "none"}, "notes_on_the_results": {"notes": ["The parameters are for atoms at rest. Velocities are for the γ ray of 77.3 keV. The splitting has the sign of eQVzz, for the ground level's tabulated quadrupole moment Q of +547 mb (Stone, IAEA, INDC(NDS)-0833, 2021).", "At Au the isomer shift comes out as +2.27 mm/s.", "By Löwdin's projections in the DFT code, Au's d orbitals hold 9.75 electrons, and dxy + dx²−y² − (dxz + dyz)/2 − dz² is +0.04, with z along the axis of Vzz. These counts move charge from anions to cations, so they compare only between sites with like neighbours, and to about 0.03 electron. A positive imbalance makes Vzz more positive, but uneven p orbitals, which aren't counted, often outweigh it.", "The isomer shift is against a source in Pt, from the density at the nucleus by a straight line that is fitted to the measured shifts of 12 sites. It misses those by nearly a fifth of their range, so the shift isn't given as a value.", "The remaining notes are on the crystal's structure and ground state.", "Another structure of this formula, one from Alexandria in space group P4/mmm, lies 9 meV per atom below the crystal."]}, "run_times": {"this_property": ["r²SCAN single point with electric field gradients (4 atoms, 16,800 k-points): 1.8 min on 4 vCPUs (Intel Xeon).", "r²SCAN single point with electric field gradients on a coarser k-mesh as a check (4 atoms, 6,300 k-points): 36 s on 4 vCPUs (Intel Xeon).", "r²SCAN single point (4 atoms, 3,456 k-points): 71 s on 4 vCPUs (Intel Xeon).", "Together these used 14 vCPU-minutes."]}}